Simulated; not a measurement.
{"formula": "K3Al2Sb3", "space_group": "Cmcm", "property": "refractive index and optical absorption", "method": {"name": "r²SCAN+rVV10 by independent particles, moved to HSE06's gap, without excitons, local fields, phonons or spin–orbit coupling", "program": "dft", "known_error": "In our tests on 54 crystals with direct gaps over 1.2 eV, it missed the refractive index measured below the gap by 3% on average, while Abbe numbers were about a quarter too high, and absorption near the edge was often only half the measured."}, "notes": ["If p, d or f levels of Sb form a band edge, spin–orbit coupling mixes them, which can brighten a weak or forbidden transition, though not one that parity forbids, and can shrink the spread between polarisations.", "The onsets share the error of HSE06's gap. In our tests on 150 semiconductors to which it gave 1 to 4 eV, HSE06 missed the measured gap by 0.3 eV on average, and was up to about 1 eV too narrow in ionic ones.", "Coordinates of k are in the reciprocal axes of the conventional cell.", "The remaining notes are on the crystal's structure and ground state.", "Without spin–orbit coupling, a narrow gap in r²SCAN+rVV10 of a compound of Sb, Te, Hg or Tl can be too wide as well as too narrow."], "structure": {"cell": {"a": 20.839, "b": 7.763, "c": 6.705}, "sites": [["K", "4c", 0, 0.1378, 0.25], ["K", "8g", 0.1794, 0.8252, 0.25], ["Al", "8e", 0.4179, 0, 0], ["Sb", "4c", 0, 0.6894, 0.25], ["Sb", "8g", 0.1507, 0.3092, 0.25]], "relaxed_in": "r²SCAN+rVV10", "starting_structure": "a guess, made by putting other elements into another crystal's structure, and relaxing or resizing it with learned potentials"}, "values": {"refractive_index_at_long_wavelengths": 2.87, "electronic_permittivity": 8.22, "refractive_index_at_589_nm": 3.34, "refractive_index_at_589_nm_by_polarisation": {"along a": 3.57, "along b": 2.96, "along c": 3.48}, "birefringence_at_long_wavelengths": 0.578, "birefringence_at_589_nm": 0.609, "abbe_number": null, "onset_of_direct_absorption_at_1_per_μm_eV": 1.13, "onset_above_band_gap_eV": 0.05, "onset_of_direct_absorption_at_10_per_μm_eV": 2.12, "direct_absorption_at_589_nm_per_μm": 9.3, "efficiency_of_an_ideal_solar_cell_0.5_μm_thick_by_direct_absorption_percent": 30.5}, "ground_state": {"method": "r²SCAN+rVV10", "program": "dft", "energy_above_hull_meV_per_atom": 0, "magnetic_order": "none"}, "notes_on_the_results": {"notes": ["Every transition is moved up by 0.27 eV, which makes the least direct gap 1.09 eV, as in HSE06. That is also its band gap.", "The transition across r²SCAN+rVV10's least direct gap, at the zone-boundary point k = (1, 0, 0), is weak: its Kane energy 2|p|²/m is 0.77 eV, as a mean over polarisations (0.00 along a, 0.00 along b and 2.3 along c). The first transition at that point whose mean Kane energy is 1 eV or more lies 1.88 eV higher.", "Some polarisation reaches 1 per μm at 1.09 eV, and at 1.90 eV all of them do, a spread of 0.81 eV. By axis, it is first reached at 1.62 eV along a, 1.90 eV along b and 1.09 eV along c.", "Up to 8 eV, the mean ε₂, smoothed by 0.1 eV, has a peak of 14 at 4.3 eV.", "Light of 589 nm lies above the direct gap, so the index there is the real part of a complex one, which we haven't tested and which can change fast with the wavelength. The mean index doesn't rise from 656 nm to 486, where it is 3.24 and 3.21, so it has no Abbe number.", "Sunlight (AM1.5G) offers 44.5 mA/cm² above the band gap of 1.09 eV, of which a film 500 nm thick on a mirror, with no reflection at its front, absorbs 41.8. With only the radiative loss of a perfect absorber with that gap, a film's efficiency would be 30.5%.", "The remaining notes are on the crystal's structure and ground state.", "The crystal's relaxation began in space group P2_1/m with 16 atoms in the primitive cell, and ended within 0.03 Å of the higher symmetry of space group Cmcm."]}, "run_times": {"this_property": ["HSE06 single point with band energies (16 atoms, 36 k-points, bands at 7 k-points): 21 s on 32 vCPUs (AMD EPYC).", "r²SCAN+rVV10 single point with independent-particle optics (16 atoms, 72 k-points, 36-point k-mesh for the optics, 171 bands, k·p interpolation between the k-points): 48 s on 16 vCPUs (Intel Xeon).", "r²SCAN+rVV10 single point with independent-particle optics (16 atoms, 72 k-points, 1 k-point for the optics, 27 empty bands): 36 s on 16 vCPUs (Intel Xeon).", "Together these used 34 vCPU-minutes."]}}